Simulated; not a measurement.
{"step": "TiCpCl3* + AlCl3* → TiCpCl2* + AlCl4*", "abbreviations": {"Cp": "cyclopentadienyl, C5H5"}, "face": "γ-TiAl(110)", "about": "Part of a network of reactions for the thermal atomic layer deposition of TiAl on itself. The slab was cut from the crystal at rev-vdW-DF2's lattice (a = 2.808, c = 4.064 Å), and is 8.4 Å thick, with its lowest 57% of atoms held and Al outermost. Its indices are those of the usual four-atom cell, whose a is √2 times that one. In rev-vdW-DF2 it had the lowest surface energy, by only 1 to 3%, of 8 endings of 5 low-index faces that aren't polar, each in its smallest cell, at chemical potentials midway between those of the film's equilibria with its two neighbouring solids. In rev-vdW-DF2's tests of this slab with Cl, CO and an adatom, a finer k-mesh than the energies' moved an energy of adsorption by up to 0.02 eV (1.3%), a wider cell (where the site was the same) by 0.02 eV (1.4%), and more held layers by 0.09 eV (6.0%), where the percentages are of those energies' mean size. The film is taken to be this form of the crystal, though it may grow in another, or be amorphous. The clean slab has no moment in rev-vdW-DF2, but r²SCAN+rVV10 has a magnetic state that is 5 meV an atom lower, which isn't used.", "method": "Plane-wave PAW DFT in our DFT code. rev-vdW-DF2 made the structures and vibrations, from starts that learned potentials proposed, and r²SCAN+rVV10, optB88-vdW and RPBE are single points on those structures. optB88-vdW is close kin to rev-vdW-DF2, so their agreement shows little, and RPBE has no dispersion, so it binds large fragments too weakly. A star marks what is adsorbed. Each fragment is alone in its cell on a clean face, where a film that grows is crowded and rough. Energies are electronic, with no zero-point energy unless they say so. The slab is Al64Ti48, with its lowest 64 atoms held, in a cell of 1.83 nm² by 27.5 Å, with a dipole correction. Its k-mesh is 2×2 shifted for structures and 2×2 shifted for energies, which are extrapolated from a Gaussian smearing of 0.2 eV. Each energy had a search for lower electronic states. rev-vdW-DF2's also tested for a magnet, and the other methods have spin only where it found one. Wavenumbers are with the slab held still, so by the reduced mass the stretch of a bond to one of its atoms is too low, by up to about half where that atom is much the lighter. Reactants and products are each at their lowest found, and apart, from runs that aren't among those timed here. For a metal complex that any cycle doses, a whole silane, H2, O2, O3 and N2O, that is only among the forms in which it lands from the gas. Atoms count as bonded within 1.22 times the sum of their covalent radii plus 0.1 Å, and hollows of different stacking aren't told apart.", "search": "The learned potential PET-MAD began 36 scans and 80 guesses with the bonds half made, and refined the lowest, which it also tried at 24 other places. Another learned potential climbed from 32 copies of the lowest tops. DFT tried 1 of the lowest paths, and a lower one may exist. Moves between sites and conformers are taken to be faster than the step. One calculator jumped between all these structures, which is the likely cause of any warning on its trajectory's energy.", "known_errors": ["Against 15 barriers of small molecules on Ru, Rh, Ir and NiAl, derived from measurements (three are those of functionals that match molecular beams, one of them RPBE), the mean absolute error was 0.41 eV (46% of the mean size) in rev-vdW-DF2, 0.50 (55%) in r²SCAN+rVV10, 0.35 (39%) in optB88-vdW and 0.16 (18%) in RPBE. On average rev-vdW-DF2 put the 7 from the gas 0.56 eV (77%) too low, the 5 splittings on the surface 0.29 eV (31%) too low and the 3 recombinations 0.28 eV (22%) too high. In rev-vdW-DF2, 29 differences between them of over 0.2 eV (0.87 on average) were 58% off, and 86% had the right sign. So rev-vdW-DF2 missed our pass mark (0.2 eV and 25%, with differences under 50% off and 85% right in sign). RPBE met it. Trends between faces are barely tested. No measured case had a halogen, a precursor or a large ligand, or was on Mo or a silicide.", "In all 26 whole reactions that were checked against tabulated enthalpies (of metal halides, carbonyls and RuO₄), all four methods put the way from the gaseous precursor to the film too far uphill, by a mean 1.6 to 1.9 eV a molecule (47% to 57% of the mean size). Their spread doesn't show this error, and how it's shared among the steps is unknown.", "A random 162 steps were searched again on PET-MAD alone, about three times as hard and from another seed. In rev-vdW-DF2 its top was over 0.1 eV lower (about 14% of a typical barrier) in 24, and that much higher in 11. Only 10 of the lower ones were converged saddles that lead to the products, and those were at most 0.5 eV lower.", "As a test of the program alone, VASP made r²SCAN+rVV10 single points on the same structures for 1099 steps of smaller fragments without spin. Its barriers differed from our DFT code's by a mean 0.004 eV (0.6% of their mean size), and by at most 0.03."], "outcome": "The top is a saddle that was converged on DFT's forces, with a negative curvature along its mode. DFT relaxations from its two sides gave the structures before and after it. Those could stop at 0.05 eV/Å, so either may be a shelf and no true minimum. It's the highest point of a path of several stages, not all of which DFT followed.", "top_above_the_reactants_eV": {"rev-vdW-DF2": 0.18, "optB88-vdW": 0.27, "RPBE": 0.96}, "reaction_energy_eV": {"rev-vdW-DF2": -0.6, "r²SCAN+rVV10": -0.66, "optB88-vdW": -0.48, "RPBE": 0.0, "range": "0.66 eV, 152% of their mean size (0.18 eV without RPBE)", "signs": "too near zero to tell"}, "rates": {"about": "By transition-state theory, at kT/h over the highest in free energy of the top and the two sides, with no tunnelling, diffusion or count of equivalent paths. Where two fragments meet, a constant is per site, and is to be multiplied by both coverages. The adsorbate's atoms vibrate harmonically on a rigid slab, with imaginary modes and those under 50 cm⁻¹ raised to that, which understates the entropy of what is loosely bound.", "°C": [200, 300, 400], "forward": {"rev-vdW-DF2_zero_point_change_to_the_top_eV": 0.0, "rev-vdW-DF2_prefactor_over_the_top_at_300_°C_per_s": "7.2e+10", "log10_rate_constant_per_s": {"rev-vdW-DF2": [8.9, 9.3, 9.5], "r²SCAN+rVV10": [9.2, 9.5, 9.7], "optB88-vdW": [8.0, 8.5, 8.9], "RPBE": [0.6, 2.4, 3.7], "range": [8.6, 7.1, 6.0], "range_without_RPBE": [1.2, 1.0, 0.8]}}, "backward": {"rev-vdW-DF2_zero_point_change_to_the_top_eV": 0.0, "rev-vdW-DF2_prefactor_over_the_top_at_300_°C_per_s": "2.2e+12", "log10_rate_constant_per_s": {"rev-vdW-DF2": [4.0, 5.5, 6.5], "r²SCAN+rVV10": [3.6, 5.1, 6.2], "optB88-vdW": [4.4, 5.8, 6.8], "RPBE": [2.1, 3.9, 5.1], "range": [2.3, 1.9, 1.7], "range_without_RPBE": [0.8, 0.7, 0.6]}}}, "in_rev-vdW-DF2": {"apart": {"TiCpCl3*": "Cl to 1 Al (×2)", "AlCl3*": "Al to 4 Al and 1 Ti; Cl to 1 Al (×2)", "AlCl4*": "Al to 4 Al and 1 Ti; Cl to 1 Al (×4)", "TiCpCl2*": "Ti to 4 Al and 1 Ti; Cl to 1 Al (×2)"}, "along_the_path": {"before": {"eV_against_the_top_on_the_structures_mesh": -0.17, "parting_Ti1–Cl14_Å": 2.57, "forming_Cl14–Al15_Å": 3.38, "bonded": "Ti to 3 Al and 1 Ti; Cl to 1 Al (×6); Al to 4 Al and 1 Ti"}, "top": {"eV_against_the_top_on_the_structures_mesh": 0.0, "parting_Ti1–Cl14_Å": 3.17, "forming_Cl14–Al15_Å": 2.77, "bonded": "Ti to 3 Al and 1 Ti; Cl to 1 Al (×6); Al to 4 Al and 1 Ti"}, "after": {"eV_against_the_top_on_the_structures_mesh": -0.68, "parting_Ti1–Cl14_Å": 5.12, "forming_Cl14–Al15_Å": 2.16, "bonded": "Ti to 4 Al and 1 Ti; Cl to 1 Al (×4); Al to 4 Al and 1 Ti; Cl to 2 Al"}}, "at_the_top": {"bonds_to_the_slab_Å": {"Ti1–Al(s)": [2.83, 3.08, 3.24], "Ti1–Ti(s)": [3.27], "Cl12–Al(s)": [2.37], "Cl13–Al(s)": [2.27], "Cl14–Al(s)": [2.27], "Al15–Ti(s)": [2.72], "Al15–Al(s)": [2.79, 2.85, 2.91, 3.02], "Cl16–Al(s)": [2.35], "Cl17–Al(s)": [2.45], "Cl18–Al(s)": [2.44]}, "own_bonds_Å": {"Ti1–C2": 2.45, "Ti1–C4": 2.38, "C2–C4": 1.43, "Ti1–C6": 2.36, "C4–C6": 1.43, "Ti1–C8": 2.39, "C6–C8": 1.41, "Ti1–C10": 2.46, "C2–C10": 1.4, "C8–C10": 1.42, "Ti1–Cl12": 2.48, "Ti1–Cl13": 2.56, "Cl14–Al15": 2.77, "Al15–Cl16": 2.46, "Al15–Cl17": 2.34, "Al15–Cl18": 2.33}, "bader_charge_e": -2.69, "bader_charges_e": {"Ti1": 1.41, "C2": -0.14, "C4": -0.19, "C6": -0.13, "C8": -0.12, "C10": -0.1, "Cl12": -0.77, "Cl13": -0.79, "Cl14": -0.84, "Al15": 1.25, "Cl16": -0.86, "Cl17": -0.86, "Cl18": -0.85}, "work_function_eV": {"clean": 4.27, "with_it": 4.49}, "d_band_centre_of_the_bonded_atoms_when_clean_eV": 1.13, "moment_of_the_cell_μB": 0.22, "largest_move_of_a_slab_atom_Å": 0.28, "wavenumbers_cm-1": "104i 43 48 63 65 68 75 84 110 126 130 140 147 154 157 159 166 176 189 193 209 234 242 253 264 285 295 300 336 347 578 586 773 800 811 824 832 884 910 1002 1011 1058 1062 1130 1246 1354 1373 1420 1440 3110 3120 3141 3158 3170", "structure_Å": "Ti1 0.00 0.00 1.99; C2 -1.09 2.03 2.84; H3 -1.65 2.70 2.19; C4 0.30 2.07 3.12; H5 1.01 2.83 2.80; C6 0.57 1.01 4.05; H7 1.54 0.78 4.49; C8 -0.63 0.31 4.28; H9 -0.74 -0.57 4.90; C10 -1.66 0.95 3.54; H11 -2.70 0.65 3.49; Cl12 1.17 -2.11 2.53; Cl13 -1.95 -1.65 2.23; Cl14 3.07 0.70 2.38; Al15 5.63 1.32 1.51; Cl16 7.88 1.81 2.39; Cl17 5.07 3.35 2.52; Cl18 5.85 -0.79 2.48; Ti(s) 0.70 -0.24 -1.20; Al(s) -1.69 -1.15 0.03; Al(s) 0.79 2.24 0.04; Al(s) 0.80 -2.61 0.24; Al(s) 3.06 0.57 0.12; Ti(s) 5.41 1.38 -1.20; Al(s) 5.45 3.88 0.15; Al(s) 5.36 -1.16 0.11; Al(s) 7.84 2.25 0.09"}}, "notes": ["TiCpCl3* is taken as it lands from the gas, with no full bond from its Ti to the slab. A form with one may be much lower, and may be the one in which it lands on another face.", "Whatever has over nine atoms other than H is in a wider cell than the rest. Each energy is taken against its own cell's clean slab.", "Past the top further bonds part, to give TiCpCl2* + AlCl3* + Cl*, so the path doesn't end at the equation's products, and any backward rate follows only from detailed balance."], "doubts": ["Some of these results are doubtful; see the notes after them."], "notes_on_the_results": {"doubts": ["TiCpCl3* has a moment, but r²SCAN+rVV10 would make the whole slab a magnet. So that method ran without spin, and its energy includes rev-vdW-DF2's change with spin, of -0.10 eV.", "TiCpCl3* has a moment in RPBE that differs from rev-vdW-DF2's by over 2 μB, so that energy may include the slab's own magnetism.", "TiCpCl2* has a moment, but r²SCAN+rVV10 would make the whole slab a magnet. So that method ran without spin, and its energy includes rev-vdW-DF2's change with spin, of -0.02 eV.", "TiCpCl2* has a moment in RPBE that differs from rev-vdW-DF2's by over 2 μB, so that energy may include the slab's own magnetism.", "The top has a moment, but r²SCAN+rVV10 would make the whole slab a magnet. So that method ran without spin, and its energy includes rev-vdW-DF2's change with spin, of -0.00 eV.", "The top has a moment in RPBE that differs from rev-vdW-DF2's by over 2 μB, so that energy may include the slab's own magnetism."]}, "run_times": ["a search for a fragment's poses with the learned potential PET-MAD (126 atoms): 911 s on 16 vCPUs (AMD EPYC).", "a search for a step's saddles with the learned potential PET-MAD (130 atoms): 5,711 s on 16 vCPUs (Intel Xeon).", "rev-vdW-DF2 search for a saddle and its ends in our DFT code, with the learned potential PET-MAD choosing the steps (130 atoms): 1,683 s on 16 vCPUs (AMD EPYC).", "rev-vdW-DF2 relaxation of a slab in our DFT code (112 atoms): 58 s on 16 vCPUs (AMD EPYC).", "rev-vdW-DF2 single point on a slab in our DFT code, with a search for lower electronic states, 4 runs (112 to 130 atoms): 32 to 669 s each on 16 vCPUs (AMD EPYC, Intel Xeon).", "r²SCAN+rVV10 single point on a slab in our DFT code, with a search for lower electronic states, 2 runs (112 to 130 atoms): 96 to 338 s each on 16 vCPUs (AMD EPYC, Intel Xeon).", "optB88-vdW single point on a slab in our DFT code, with a search for lower electronic states, 2 runs (112 to 130 atoms): 53 to 1,754 s each on 16 vCPUs (AMD EPYC, Intel Xeon).", "RPBE single point on a slab in our DFT code, with a search for lower electronic states, 2 runs (112 to 130 atoms): 35 to 1,568 s each on 16 vCPUs (AMD EPYC, Intel Xeon).", "searches for saddles and their ends with a learned potential, and not DFT (130 atoms): 26 s on one shared H100.", "rev-vdW-DF2 force constants of an adsorbate by finite differences in our DFT code, 3 runs (130 atoms): 2,386 to 6,500 s each on 16 vCPUs (Intel Xeon)."]}